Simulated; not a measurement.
{"formula": "BaSr2Te3", "space_group": "P-3m1", "property": "band gap under pressure", "method": {"name": "r²SCAN+rVV10, from cells of slightly less and more volume with the shape and atoms relaxed, at 0 K", "program": "dft", "known_error": "In our tests of r²SCAN on nine mostly stiff crystals without moments, the gap's dE/d ln V was on average 1.0 eV from the measured one and its dE/dP 7 meV per GPa, though a soft crystal's error per GPa can be many times that."}, "notes": ["The slopes leave out spin–orbit coupling, which can change them.", "The remaining notes are on the crystal's structure and ground state.", "The gap in r²SCAN+rVV10 is typically 20 to 30% too narrow, by our tests.", "With spin–orbit coupling a gap in r²SCAN+rVV10 is usually too narrow, so it needn't be nearer the real one than the gap without."], "structure": {"cell": {"a": 4.794, "c": 11.76}, "sites": [["Ba", "1a", 0, 0, 0], ["Sr", "2d", "1/3", "2/3", 0.3389], ["Te", "1b", 0, 0, 0.5], ["Te", "2d", "1/3", "2/3", 0.8218]], "relaxed_in": "r²SCAN+rVV10", "starting_structure": "a calculated one from the Open Quantum Materials Database"}, "values": {"gap_slope_with_pressure_meV_per_GPa": -65.8, "gap_slope_with_log_volume_eV": 2.31, "least_direct_gap_slope_with_log_volume_eV": 1.89, "hydrostatic_bulk_modulus_GPa": 35.1}, "ground_state": {"method": "r²SCAN+rVV10", "program": "dft", "energy_above_hull_meV_per_atom": 6, "band_gap_eV": 1.96, "band_gap_with_spin_orbit_eV": 1.7, "magnetic_order": "none"}, "notes_on_the_results": {"notes": ["With 2% less and more volume (steps of 0.02 in ln V), and the shape and atoms relaxed, the pressure changes by +0.73 and −0.67 GPa, which is a bulk modulus of 35.1 GPa. Each 1% of volume changes a by 0.34% and c by 0.32%.", "The r²SCAN+rVV10 gap changes by −47 meV when squeezed and by +45 meV when stretched, so dE/d ln V is 2.31 eV and dE/dP is −65.8 meV per GPa.", "The least direct gap changes by −39 meV when squeezed and by +37 meV when stretched, so its dE/d ln V is 1.89 eV and its dE/dP is −53.9 meV per GPa."]}, "run_times": {"this_property": ["r²SCAN+rVV10 relaxation in a fixed cell, 5 runs (6 atoms, 243 k-points): from 6 s (1 step) to 10 s (2 steps) on 16 vCPUs (AMD EPYC), summing to 35 s.", "r²SCAN+rVV10 single point with band energies, 3 runs (6 atoms, 50 k-points, bands at 15 k-points): 9 to 10 s each on 4 vCPUs (AMD EPYC), summing to 28 s.", "Together these used 11 vCPU-minutes."]}}